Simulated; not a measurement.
{"reaction": "SiH2Me2 + H2O → SiH2Me(OH) + CH4", "what": "Exchange of Me in dimethylsilane with H2O, in the gas", "ligands": {"Me": "methyl", "OH": "hydroxo"}, "about": "Each species is calculated as one uncharged molecule in vacuum, in its lowest form found, whatever its form in a real solid, liquid or vapour. Molecules are chosen to fill series, and some have never been made.", "series": ["Exchange of X in SiH2X2 with H2O, in the gas", "Exchange of Me in SiMe2Z2 with H2O, in the gas", "Exchange of Me in SiH2Me2 with a co-reactant, in the gas"], "method": {"program": "The DFT code, in Gaussian basis sets, with all electrons and scalar relativity (X2C).", "structures": "Shapes, conformers and spins were searched with the learned potential OrbMol-v2. The lowest few of each spin were then relaxed in PBE0-D3(BJ), which also gave the harmonic vibrations. That used x2c-TZVPPall on C and H, and the energies' basis on other atoms.", "energies": "Single points on those structures, each with a search for lower electronic states, in x2c-TZVPPall (quadruple zeta from K on) with added diffuse functions, and with no counterpoise correction. Open shells are unrestricted, and so is a singlet where that lowers it. Each species has the spin that is lowest in ωB97M-V, which is the main method. ωB97M(2) is a double hybrid.", "CCSD(T)": "On restricted Hartree–Fock orbitals, in x2c-TZVPPall, plus MP2's change on going to x2c-QZVPPall with added diffuse functions. Hf to Hg instead have cc-pwCVTZ-PP and cc-pwCVQZ-PP, with core potentials. The valence is correlated, with any shells just under it, and the rest is frozen. It isn't extrapolated to a complete basis.", "thermal_terms": "An ideal gas at 1 bar, of rigid rotors with PBE0-D3(BJ)'s unscaled harmonic vibrations. The entropy of modes under about 100 cm⁻¹ is damped by Grimme's formula. Only one conformer counts, so entropies and free energies of floppy molecules are rough. All the methods share these terms, and the spin–orbit shift.", "charges_and_bond_orders": "Intrinsic charges and spin populations come from the DFT code's own form of intrinsic atomic orbitals, and bond orders are Wiberg–Mayer indices in similar orbitals.", "spin_orbit_coupling": "Only degenerate radicals' first-order lowering is counted, from their PBE0 orbitals, or for a free atom from the DFT code's built-in PBE atom."}, "check_against_measurements": "On 30 measured exchange enthalpies (nearly all the mean, per ligand, of replacing all of a centre's halides, methyls or hydrides with HF or water), ωB97M-V is off by a mean of 5 kJ/mol (11%), and passes the marks that were set beforehand. Its changes between like molecules are 19% off, and 58 of the 58 clear ones have the right sign. The other methods' mean errors are PBE0-D3(BJ) 15% on 32, r²SCAN-D4 10% on 32, ωB97M(2) 9.7%, CCSD(T) 7.6%. Cases that the two ωB97M functionals were probably fitted to don't count for those.", "check_of_the_search": "Of 139 random reactions that were searched again, with 2.5 times the effort and other random starts, 0 of 263 species and 2 of 32 saddles came out over 4 kJ/mol lower. The largest fall in a barrier was 41 kJ/mol (13%). The reaction enthalpies moved by a mean of 0.1 kJ/mol (0.04%). That leaves out 1 whose repeat hadn't ended.", "products_less_reactants": {"enthalpy_at_298_K_kJ_per_mol": {"ωB97M-V": -93.8, "PBE0-D3(BJ)": -86.8, "r²SCAN-D4": -96.6, "ωB97M(2)": -94.7, "CCSD(T)": -95.3}, "agreement": "The 5 values agree on its sign. They span 10 kJ/mol, or 10% of ωB97M-V's.", "its_parts_kJ_per_mol": {"ωB97M-V electronic energy": -94.6, "spin–orbit shift": 0.0, "PBE0-D3(BJ) zero-point energy": 1.7, "heating to 298 K": -0.9}, "PBE0-D3(BJ)_entropy_at_298_K_J_per_mol_K": -4, "ωB97M-V_Gibbs_energy_at_1_bar_kJ_per_mol": {"298 K": -93, "500 K": -92, "700 K": -90}, "D3(BJ)_dispersion's_part_of_PBE0's_value_kJ_per_mol": 2.4}, "barrier": {"path": "One step, in the reactant's spin, in which one molecule of the co-reactant binds to the centre, and passes a hydrogen to the leaving ligand's donor atom. No other mechanism was searched, and one may be faster. Any complex of the two reactants isn't calculated here. Where a Lewis acid meets a base such as NH3 or H2O, the barrier from their complex can be higher by 100 kJ/mol or more.", "search": "It's the lowest found in 16 tries with the learned potential OrbMol-v2, refined in PBE0-D3(BJ). Only the potential's own saddle, which lies close by, was followed downhill to both sides.", "check_against_measurements": "This kind of step is unchecked, as the check had no such case. A check on 9 measured activation energies (of β-hydride elimination from alkyls of B, Al and Ga, and of the decay of SiH4, Si2H6 and GeH4) missed its marks, as only 5 gave a saddle in PBE0. With ωB97M-V added for such saddles, 9 of the same cases give one, and ωB97M-V is off by a mean of 10 kJ/mol (6.3%), and most on Si2H6, whose saddle lies under its products. Its changes between like molecules are 83% off, and too few are clear for a verdict.", "from_the_separate_reactants_to_the_saddle_without_tunnelling": {"enthalpy_at_298_K_kJ_per_mol": {"ωB97M-V": 185.1, "PBE0-D3(BJ)": 176.0, "r²SCAN-D4": 169.4, "ωB97M(2)": 193.0, "CCSD(T)": 194.6}, "agreement": "The 5 values agree on its sign. They span 25 kJ/mol, or 14% of ωB97M-V's.", "its_parts_kJ_per_mol": {"ωB97M-V electronic energy": 192.8, "spin–orbit shift": 0.0, "PBE0-D3(BJ) zero-point energy": -2.3, "heating to 298 K": -5.4}, "PBE0-D3(BJ)_entropy_at_298_K_J_per_mol_K": -141, "ωB97M-V_Gibbs_energy_at_1_bar_kJ_per_mol": {"298 K": 227, "500 K": 257, "700 K": 286}, "D3(BJ)_dispersion's_part_of_PBE0's_value_kJ_per_mol": -6.7}, "saddle_in_PBE0-D3(BJ)": {"imaginary_wavenumber_cm⁻¹": 1333, "breaking": [{"bond": "O–H", "length_Å": 1.203, "order": 0.4}, {"bond": "Si–C", "length_Å": 2.213, "order": 0.41}], "forming": [{"bond": "C–H", "length_Å": 1.392, "order": 0.37}, {"bond": "Si–O", "length_Å": 1.917, "order": 0.39}], "moving_hydrogen's_intrinsic_charge_e": 0.33, "centre's_intrinsic_charge_e": 1.0, "atoms_Å": "Si 0.000 0.000 0.000; H 0.304 -1.448 0.262; H -0.943 -0.191 -1.151; C -0.222 -0.027 2.202; H 0.830 -0.272 2.347; H -0.824 -0.922 2.353; H -0.481 0.689 2.996; C 1.634 0.768 -0.461; H 1.501 1.744 -0.927; H 2.162 0.109 -1.154; H 2.267 0.894 0.420; O -0.911 1.638 0.400; H -0.741 0.979 1.392; H -1.816 1.649 0.077"}}, "rates": {"method": "Transition-state theory for this one path, with no tunnelling or recrossing, for a free precursor molecule in 100 Pa of the co-reactant. It's capped where the step or its reverse would outrun the collisions of hard spheres 5 Å across. Where the two bind by over about 90 kJ/mol, most of the precursor can be held as their complex, and reacts more slowly than this. It's the forward rate alone, in the high-pressure limit, so a small molecule at a reactor's pressure can be far slower, and a surface far faster. The rates aren't checked against measurements, and an error of 10 kJ/mol changes one 8-fold at 300 °C. The methods share their entropies, whose error can be tenfold too, and isn't in the spread.", "200 °C": {"log10_of_the_rate_per_s": {"ωB97M-V": -17.9, "PBE0-D3(BJ)": -16.9, "r²SCAN-D4": -16.2, "ωB97M(2)": -18.8, "CCSD(T)": -19.0}, "spread_across_methods_in_powers_of_ten": 2.8, "in_ωB97M-V": {"set_by": "the saddle", "ΔH_kJ_per_mol": 185, "log10_of_the_prefactor_of_exp(−ΔH/RT)_per_s": 2.5}}, "300 °C": {"log10_of_the_rate_per_s": {"ωB97M-V": -14.3, "PBE0-D3(BJ)": -13.5, "r²SCAN-D4": -12.9, "ωB97M(2)": -15.0, "CCSD(T)": -15.2}, "spread_across_methods_in_powers_of_ten": 2.3, "in_ωB97M-V": {"set_by": "the saddle", "ΔH_kJ_per_mol": 186, "log10_of_the_prefactor_of_exp(−ΔH/RT)_per_s": 2.6}}, "400 °C": {"log10_of_the_rate_per_s": {"ωB97M-V": -11.8, "PBE0-D3(BJ)": -11.1, "r²SCAN-D4": -10.6, "ωB97M(2)": -12.4, "CCSD(T)": -12.5}, "spread_across_methods_in_powers_of_ten": 2.0, "in_ωB97M-V": {"set_by": "the saddle", "ΔH_kJ_per_mol": 186, "log10_of_the_prefactor_of_exp(−ΔH/RT)_per_s": 2.7}}}, "species": [{"species": "SiH2Me2", "name": "dimethylsilane", "formula": "C2H8Si", "spin": "singlet", "starts_relaxed": {"by the learned potential": 16, "by DFT, until clearly higher": 1}, "in_PBE0-D3(BJ)": {"bonds_to_the_centre": [{"ligand": "H", "count": 2, "distances_Å": {"Si–H": 1.491}, "bond_order": 0.94, "relaxed_force_constant_N_per_m": 275, "ligand's_intrinsic_charge_e": -0.14}, {"ligand": "Me", "count": 2, "distances_Å": {"Si–C": 1.871}, "bond_order": 0.93, "relaxed_force_constant_N_per_m": 288, "ligand's_intrinsic_charge_e": -0.28}], "angles_degrees": {"C–Si–C": [111], "C–Si–H": [110], "H–Si–H": [107]}, "centre's_charge_e": {"intrinsic": 0.84, "Bader": 2.77}, "dipole_moment_D": 0.8, "highest_filled_level_eV": -8.82, "orbital_gap_eV": 8.66, "zero_point_energy_kJ_per_mol": 236.2, "entropy_at_298_K_J_per_mol_K": 297, "strongest_harmonic_infrared_bands_[cm⁻¹,km/mol]": [[877, 70], [920, 219], [956, 93], [1276, 45], [2192, 272]], "atoms_Å": "Si 0.000 0.000 0.000; H 0.494 -1.394 -0.186; H -1.256 0.135 -0.792; C -0.367 0.297 1.811; H 0.536 0.181 2.414; H -1.112 -0.409 2.181; H -0.752 1.306 1.969; C 1.277 1.207 -0.643; H 0.927 2.236 -0.537; H 1.488 1.031 -1.699; H 2.215 1.111 -0.091"}}, {"species": "H2O", "name": "water", "formula": "H2O", "smiles": "O", "spin": "singlet"}, {"species": "SiH2Me(OH)", "name": "hydroxy(methyl)silane", "formula": "CH6OSi", "spin": "singlet", "starts_relaxed": {"by the learned potential": 24, "by DFT, until clearly higher": 2}, "in_PBE0-D3(BJ)": {"bonds_to_the_centre": [{"ligand": "H", "count": 2, "distances_Å": {"Si–H": 1.491}, "bond_order": 0.9, "relaxed_force_constant_N_per_m": 273, "ligand's_intrinsic_charge_e": -0.17}, {"ligand": "Me", "count": 1, "distances_Å": {"Si–C": 1.854}, "bond_order": 0.92, "relaxed_force_constant_N_per_m": 305, "ligand's_intrinsic_charge_e": -0.28}, {"ligand": "OH", "count": 1, "distances_Å": {"Si–O": 1.653}, "bond_order": 0.79, "relaxed_force_constant_N_per_m": 453, "ligand's_intrinsic_charge_e": -0.46}], "angles_degrees": {"C–Si–H": [111], "C–Si–O": [107], "H–Si–H": [107], "H–Si–O": [110]}, "centre's_charge_e": {"intrinsic": 1.09, "Bader": 2.9}, "dipole_moment_D": 0.53, "highest_filled_level_eV": -8.47, "orbital_gap_eV": 8.22, "zero_point_energy_kJ_per_mol": 177.1, "entropy_at_298_K_J_per_mol_K": 296, "strongest_harmonic_infrared_bands_[cm⁻¹,km/mol]": [[730, 136], [849, 186], [968, 182], [2182, 187], [2190, 124]], "atoms_Å": "Si 0.000 0.000 0.000; H 1.019 -0.178 1.073; H -0.148 1.465 -0.233; C -1.619 -0.760 0.490; H -1.995 -0.300 1.406; H -1.504 -1.831 0.667; H -2.364 -0.620 -0.295; O 0.483 -0.759 -1.387; H 1.309 -0.486 -1.782"}}, {"species": "CH4", "name": "methane", "formula": "CH4", "smiles": "C", "spin": "singlet"}], "run_times": ["search over shapes, conformers and spins, with the learned potential OrbMol-v2, 4 runs (3 to 11 atoms): 13 to 21 s each on 4 vCPUs (AMD EPYC).", "PBE0-D3(BJ) relaxations and vibrations, in the DFT code, 4 runs (3 to 11 atoms): 7 to 49 s each on 4 vCPUs (AMD EPYC).", "single points in four functionals, with PBE0's charges and bond orders, in the DFT code, 5 runs (3 to 14 atoms): 13 to 57 s each on 4 vCPUs (AMD EPYC).", "CCSD(T) in a triple-zeta basis, and MP2 in a quadruple-zeta one, in the DFT code, 2 runs (9 to 11 atoms): 11 to 12 s each on 8 vCPUs (AMD EPYC).", "CCSD(T) in a triple-zeta basis, and MP2 in a quadruple-zeta one, in the DFT code, 2 runs (3 to 5 atoms): 3 to 5 s each on 4 vCPUs (AMD EPYC).", "search for the saddle point, with the learned potential OrbMol-v2 (14 atoms): 212 s on 4 vCPUs (AMD EPYC).", "PBE0-D3(BJ) saddle search and vibrations, in the DFT code (14 atoms): 63 s on 4 vCPUs (AMD EPYC).", "CCSD(T) in a triple-zeta basis, and MP2 in a quadruple-zeta one, in the DFT code (14 atoms): 39 s on 16 vCPUs (AMD EPYC)."]}